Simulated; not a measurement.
{"step": "CH3CCH2* → CH3CCH* + H*", "face": "NiSi(010)", "about": "Part of a network of reactions for the thermal atomic layer deposition of NiSi on itself. The slab was cut from the crystal at rev-vdW-DF2's lattice (a = 5.156, b = 3.364, c = 5.600 Å), and is 6.7 Å thick, with its lowest 40% of atoms held and Ni and Si outermost. In rev-vdW-DF2 its surface energy is 16% above that of the lowest face that was tried, (111), at chemical potentials midway between those of the film's equilibria with its two neighbouring solids. In rev-vdW-DF2's tests of this slab with Cl, CO and an adatom, a finer k-mesh than the energies' moved an energy of adsorption by up to 0.01 eV (0.9%), a wider cell (where the site was the same) by 0.05 eV (3.9%), and more held layers by 0.03 eV (2.3%), where the percentages are of those energies' mean size. Large adsorbates in the wide cell also shift the top atoms sideways, by up to 0.5 Å, which those tests don't cover. ", "method": "Plane-wave PAW DFT in our DFT code. rev-vdW-DF2 made the structures and vibrations, from starts that learned potentials proposed, and r²SCAN+rVV10, optB88-vdW and RPBE are single points on those structures. optB88-vdW is close kin to rev-vdW-DF2, so their agreement shows little, and RPBE has no dispersion, so it binds large fragments too weakly. A star marks what is adsorbed. Each fragment is alone in its cell on a clean face, where a film that grows is crowded and rough. Energies are electronic, with no zero-point energy unless they say so. The slab is Ni40Si40, with its lowest 32 atoms held, in a cell of 1.16 nm² by 22.5 Å, with a dipole correction. Its k-mesh is 2×2 shifted for structures and 3×3 shifted for energies, which are extrapolated from a Gaussian smearing of 0.2 eV. Each energy had a search for lower electronic states. rev-vdW-DF2's also tested for a magnet, and the other methods have spin only where it found one. Wavenumbers are with the slab held still, so by the reduced mass the stretch of a bond to one of its atoms is too low, by up to about half where that atom is much the lighter. Reactants and products are each at their lowest found, and apart, from runs that aren't among those timed here. Atoms count as bonded within 1.22 times the sum of their covalent radii plus 0.1 Å, and hollows of different stacking aren't told apart.", "search": "The learned potential PET-MAD began 18 scans and 40 guesses with the bonds half made, and refined the lowest, which it also tried at 24 other places. Another learned potential climbed from 32 copies of the lowest tops. DFT tried 4 of the lowest paths, and a lower one may exist. Moves between sites and conformers are taken to be faster than the step. One calculator jumped between all these structures, which is the likely cause of any warning on its trajectory's energy.", "known_errors": ["Against 15 barriers of small molecules on Ru, Rh, Ir and NiAl, derived from measurements (three are those of functionals that match molecular beams, one of them RPBE), the mean absolute error was 0.41 eV (46% of the mean size) in rev-vdW-DF2, 0.50 (55%) in r²SCAN+rVV10, 0.35 (39%) in optB88-vdW and 0.16 (18%) in RPBE. On average rev-vdW-DF2 put the 7 from the gas 0.56 eV (77%) too low, the 5 splittings on the surface 0.29 eV (31%) too low and the 3 recombinations 0.28 eV (22%) too high. In rev-vdW-DF2, 29 differences between them of over 0.2 eV (0.87 on average) were 58% off, and 86% had the right sign. So rev-vdW-DF2 missed our pass mark (0.2 eV and 25%, with differences under 50% off and 85% right in sign). RPBE met it. Trends between faces are barely tested. No measured case had a halogen, a precursor or a large ligand, or was on Mo or a silicide.", "A random 162 steps were searched again on PET-MAD alone, about three times as hard and from another seed. In rev-vdW-DF2 its top was over 0.1 eV lower (about 14% of a typical barrier) in 24, and that much higher in 11. Only 10 of the lower ones were converged saddles that lead to the products, and those were at most 0.5 eV lower.", "As a test of the program alone, VASP made r²SCAN+rVV10 single points on the same structures for 1099 steps of smaller fragments without spin. Its barriers differed from our DFT code's by a mean 0.004 eV (0.6% of their mean size), and by at most 0.03."], "outcome": "The top is a saddle that was converged on DFT's forces, with a negative curvature along its mode. DFT relaxations from its two sides gave the structures before and after it. Those could stop at 0.05 eV/Å, so either may be a shelf and no true minimum.", "top_above_the_reactants_eV": {"rev-vdW-DF2": 0.64, "r²SCAN+rVV10": 0.7, "optB88-vdW": 0.71, "RPBE": 0.65, "range": "0.07 eV, 10% of their mean size (0.07 eV without RPBE)"}, "reaction_energy_eV": {"rev-vdW-DF2": -0.19, "r²SCAN+rVV10": -0.27, "optB88-vdW": -0.19, "RPBE": -0.18, "range": "0.09 eV, 43% of their mean size (0.08 eV without RPBE)", "signs": "agree"}, "rates": {"about": "By transition-state theory, at kT/h over the highest in free energy of the top and the two sides, with no tunnelling, diffusion or count of equivalent paths. Where two fragments meet, a constant is per site, and is to be multiplied by both coverages. The adsorbate's atoms vibrate harmonically on a rigid slab, with imaginary modes and those under 50 cm⁻¹ raised to that, which understates the entropy of what is loosely bound.", "°C": [200, 300, 400], "forward": {"rev-vdW-DF2_zero_point_change_to_the_top_eV": -0.14, "rev-vdW-DF2_prefactor_over_the_top_at_300_°C_per_s": "8.8e+12", "log10_rate_constant_per_s": {"rev-vdW-DF2": [7.6, 8.6, 9.3], "r²SCAN+rVV10": [6.9, 8.0, 8.8], "optB88-vdW": [6.8, 7.9, 8.7], "RPBE": [7.4, 8.4, 9.1], "range": [0.8, 0.7, 0.6], "range_without_RPBE": [0.8, 0.7, 0.6]}}, "backward": {"rev-vdW-DF2_zero_point_change_to_the_top_eV": -0.05, "rev-vdW-DF2_prefactor_over_the_top_at_300_°C_per_s": "4.8e+12", "log10_rate_constant_per_s": {"rev-vdW-DF2": [4.4, 5.9, 6.9], "r²SCAN+rVV10": [2.8, 4.6, 5.8], "optB88-vdW": [3.6, 5.2, 6.4], "RPBE": [4.3, 5.8, 6.8], "range": [1.6, 1.3, 1.1], "range_without_RPBE": [1.6, 1.3, 1.1]}}}, "in_rev-vdW-DF2": {"apart": {"CH3CCH2*": "C to 1 Si; C to 1 Ni and 1 Si", "CH3CCH*": "C to 1 Ni and 1 Si (×2)", "H*": "H to 1 Si"}, "along_the_path": {"before": {"eV_against_the_top_on_the_structures_mesh": -0.65, "parting_C1–H3_Å": 1.11, "bonded": "C to 1 Si; C to 1 Ni and 1 Si"}, "top": {"eV_against_the_top_on_the_structures_mesh": 0.0, "parting_C1–H3_Å": 1.46, "bonded": "C to 1 Ni and 1 Si (×2); H to 1 Ni"}, "after": {"eV_against_the_top_on_the_structures_mesh": -0.36, "parting_C1–H3_Å": 2.41, "bonded": "C to 1 Si; H to 2 Ni; C to 1 Ni and 1 Si"}}, "at_the_top": {"bonds_to_the_slab_Å": {"C1–Si(s)": [1.96], "C1–Ni(s)": [2.23], "H3–Ni(s)": [1.66], "C4–Si(s)": [1.85], "C4–Ni(s)": [2.15]}, "own_bonds_Å": {"C1–H2": 1.1, "C1–C4": 1.44, "C4–C5": 1.5, "C5–H6": 1.1, "C5–H7": 1.1, "C5–H8": 1.1}, "bader_charge_e": -1.35, "bader_charges_e": {"C1": -0.68, "H2": 0.05, "H3": -0.04, "C4": -0.76, "C5": 0.03, "H6": 0.01, "H7": 0.02, "H8": 0.02}, "work_function_eV": {"clean": 5.01, "with_it": 4.49}, "d_band_centre_of_the_bonded_atoms_when_clean_eV": -1.77, "largest_move_of_a_slab_atom_Å": 0.26, "wavenumbers_cm-1": "843i 102 163 186 291 326 448 474 613 740 946 973 1028 1044 1184 1253 1345 1390 1418 1426 2913 2934 2967 3009", "structure_Å": "C1 0.00 0.00 1.38; H2 -0.04 0.54 2.34; H3 1.06 0.87 0.87; C4 0.43 -1.37 1.49; C5 0.87 -1.92 2.82; H6 1.49 -1.20 3.38; H7 1.44 -2.85 2.71; H8 -0.02 -2.14 3.44; Si(s) -1.38 0.40 0.05; Ni(s) 1.81 -0.42 0.14; Si(s) 0.47 -2.31 -0.10"}}, "run_times": ["a search for a fragment's poses with the learned potential PET-MAD (88 atoms): 602 s on 16 vCPUs (AMD EPYC).", "a search for a step's saddles with the learned potential PET-MAD (88 atoms): 1,224 s on 16 vCPUs (AMD EPYC).", "rev-vdW-DF2 search for a saddle and its ends in our DFT code, with the learned potential PET-MAD choosing the steps, 2 runs (88 atoms): 685 to 896 s each on 16 vCPUs (AMD EPYC, Intel Xeon).", "rev-vdW-DF2 relaxation of a slab in our DFT code (80 atoms): 40 s on 16 vCPUs (Intel Xeon).", "rev-vdW-DF2 single point on a slab in our DFT code, with a search for lower electronic states, 3 runs (80 to 88 atoms): 25 to 288 s each on 16 vCPUs (AMD EPYC, Intel Xeon).", "r²SCAN+rVV10 single point on a slab in our DFT code, with a search for lower electronic states, 2 runs (80 to 88 atoms): 243 to 397 s each on 16 vCPUs (Intel Xeon).", "optB88-vdW single point on a slab in our DFT code, with a search for lower electronic states, 2 runs (80 to 88 atoms): 48 to 105 s each on 16 vCPUs (Intel Xeon).", "RPBE single point on a slab in our DFT code, with a search for lower electronic states, 2 runs (80 to 88 atoms): 28 to 40 s each on 16 vCPUs (AMD EPYC).", "searches for saddles and their ends with a learned potential, and not DFT (88 atoms): 23 s on one shared H100.", "rev-vdW-DF2 force constants of an adsorbate by finite differences in our DFT code, 2 runs (88 atoms): 331 to 398 s each on 16 vCPUs (AMD EPYC, Intel Xeon)."]}